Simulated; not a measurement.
{"property": "core-level binding energies and their shifts (XPS)", "surface": "amorphous Si₂N₂O with 1.7 NH₂, 3.4 OH and 3.4 NH per nm²", "species": "What this step leaves on the surface.", "step": "Surface group's replacement, on amorphous Si₂N₂O with 1.7 NH₂, 3.4 OH and 3.4 NH per nm²: H₂O₂ replaces a surface NH₂ with OOH, releasing NH₃", "equation": "NH₂* + H₂O₂ → OOH* + NH₃", "notation": "A star marks what is bound to the surface.", "molecules": ["H₂O₂, hydrogen peroxide", "NH₃, ammonia"], "structure_from": "r²SCAN+rVV10 in our DFT code relaxed it, after a search with a learned potential. In that functional the step's energy is -0.61 eV, where a negative one is downhill. That doesn't show that the step occurs, and the product may have lower forms.", "series": ["Core levels after a step on several surfaces: H₂O₂ replaces a surface NH₂ with OOH, releasing NH₃, changing the surface", "Core levels after a step on amorphous Si₂N₂O with 1.7 NH₂, 3.4 OH and 3.4 NH per nm²: HY replaces a surface NH₂ with Y, releasing NH₃, changing the molecule HY"], "slab": "The slab was cut from a glass that learned NEP potentials quenched from the melt, and that r²SCAN+rVV10 relaxed to zero stress. Its lower part is held, and the cut bonds there are capped with H. The learned PET-MAD-S 1.6 annealed both the glass and the slab's top, and r²SCAN+rVV10 then chose among several forms. Here its cell has 37 N, 20 O, 35 Si and 23 H in all, on 1.18 nm², which makes 0.85 of the added species per nm². This is one patch of 1.2 nm² of one glass, whose sites differ from each other and from other patches'. Its top has tetrahedra that share an edge, which may be unusually reactive. The clean face is metastable, as a rearranged form of a slab of 115 atoms lies about 2.6 eV lower in r²SCAN+rVV10.", "definition": "A binding energy is the energy that takes one electron out of that atom's core shell, with the other electrons relaxed and the nuclei held, as in the main line of an X-ray photoelectron spectrum (XPS). It counts from the clean face's vacuum level, with the substrate's own lines held where they are on the clean face, as spectra are aligned in practice. A measured spectrum counts from the sample's Fermi level, and so lies several eV lower, so it's the distances between the lines here, the substrate's included, that compare with one. A shift is this line less the other, so that a positive one is a higher binding energy. Its initial-state part is the change in the depth of the shell's Kohn–Sham level without a hole, and its final-state part is the rest, which is negative where the hole is better screened. Satellites, multiplets and vibrations are left out.", "method": "Plane-wave PAW DFT in VASP 6.6.1, in r²SCAN, HSE06 and PBEsol, all on that one structure, with a cutoff of 450 eV, real-space projectors, Gaussian smearing of 0.05 eV, the Γ point, and the Coulomb kernel cut off across the vacuum. The PAW files are N_GW, O, Si_GW and H. Each energy is the difference of two self-consistent total energies, with and without the hole (ΔSCF). The hole is spherical and has no spin, and the rest of the core is frozen. The runs have no spin. The electron leaves the slab. Our own classical correction turns the thin slab, with a hole in every cell, into a thick solid with one hole. It treats the hole as a charge in a layered dielectric (after Komsa and Pasquarello, Phys. Rev. Lett. 110, 095505, 2013), whose permittivity is the slab's own answer to a field in r²SCAN. With a hole the bands' fillings are held, with few or no empty bands, so VASP's warnings of too few bands and of their order are expected. The energy is minimised until a step gains under 3 meV, or for at most 16 steps (twice, if those still gain over 30), in PBEsol from the ground state's orbitals, and then in each other functional from the last one's. That aims at the state which grows out of the ground state, though where the hole pulls an empty level down, electrons can drift into it. Charges are Bader's, from critic2, and count the hole's own. They're only a rough guide to a shift, since a hole makes its atom's basin swell, and the border between two atoms of one element moves easily. So a species' gain of Bader electrons overstates what the hole draws from the slab, most of all where its atom is bonded to the surface. A bond here is a distance within about 0.4 Å of the sum of two covalent radii.", "scale": "The calculation gives only differences, so each functional is made to match one measured line of each element, which no shift depends on: O 1s at 539.9 eV in H2O gas (as given by Ozaki et al., 2016); Si 2p3/2 at 107.1 eV in SiH4 gas (our estimate from the 107.3 eV that Ozaki et al., 2016 give for Si 2p, which we take for the doublet's centre); N 1s at 405.52 eV in NH3 gas (as given by Jana and Herbert, 2023).", "known_errors": "Our lab check was on OH, water and small molecules on oxides, half of them on TiO₂. r²SCAN missed 14 measured shifts between two lines of one element in one sample by 0.30 eV on average, or 11% of their mean size (HSE06 by 0.31 eV and PBEsol by 0.29 eV), and by 1.1 at most, and had the right sign in 14 of the 14 of 0.2 eV or more. It missed 4 distances between lines of unlike elements by 0.34 eV on average, or 0.16% (HSE06 by 0.26 eV and PBEsol by 0.53 eV), and by 0.5 at most. That met our own marks. It had no case like this one, with such a species on this sort of substrate, so these values' errors may be larger. On the molecules by which we chose the PAW files, r²SCAN's shifts differed on average from those of all-electron PySCF, whose whole core relaxes, by 0.03 eV for O (2%; 8 molecules; 0.05 eV in the final-state part alone), 0.18 eV for Si (7%; 6 molecules; 0.11 eV in the final-state part alone) and 0.04 eV for N (1%; 8 molecules; 0.02 eV in the final-state part alone). In tests on a few insulators and semiconductors, a line moved by 0.03 eV on average and 0.16 at most with the holes twice as far apart, at the same coverage (21 holes, in PBEsol); by 0.03 eV on average and 0.10 at most with a thicker slab (9 holes, in PBEsol); by 0.01 eV on average and 0.08 at most with a finer k-mesh (15 holes, in PBEsol); by 0.03 eV on average and 0.13 at most with a cutoff of 600 eV and exact projectors (9 holes, in r²SCAN). Between our thin slabs of one compound, the distance of the substrate's own lines from each other varies by up to about 0.4 eV (0.7 in SrTiO₃). No shift of a surface species from a free molecule was checked against measurements, and such a one also has the error of the face's vacuum level. The lines are for this coverage, and include the field of the species in the other cells. In three PBEsol tests outside metals, a quarter of the coverage moved a line by 0.14 to 0.37 eV, or 14 to 27% of the species' change to the vacuum level. A line also depends on its structure: bonds 0.02 Å shorter moved one molecule's Hf 4f by 0.22 eV.", "substrate": {"about": "Its own lines are of a hole on one atom near the clean slab's middle, which is only 5 Å under its outermost atoms, moved by their initial-state shifts to the mean of that element's atoms there.", "binding_energy_eV": {"Si 2p3/2": {"r²SCAN": 106.66, "HSE06": 106.7, "PBEsol": 106.46}, "N 1s": {"r²SCAN": 402.2, "HSE06": 402.26, "PBEsol": 402.29}, "O 1s": {"r²SCAN": 536.35, "HSE06": 536.32, "PBEsol": 536.35}}, "standard_deviation_of_those_atoms'_levels_in_r²SCAN_eV": {"Si": 0.25, "N": 0.28, "O": 0.31}, "electronic_permittivity_in_the_slab's_middle_in_r²SCAN": 3.3, "change_of_the_vacuum_level_from_the_clean_face's_in_r²SCAN_eV": 0.42}, "lines": [{"line": "O 1s", "atom": "O1", "which_is": "O in HO2, bonded to O, and to Si of the surface", "atoms_like_it_with_itself": 1, "bond_lengths_ang": {"O": [1.47], "surface Si": [1.66]}, "height_over_the_clean_face's_outermost_heavy_atom_ang": -0.1, "rerun": "So r²SCAN and HSE06 were run again from r²SCAN's own ground state, which stops sooner, with less of that transfer, and those are the values here. Where a transfer is real, the first value may be the better one. PBEsol's correction for the images takes the new dipole too. At first r²SCAN gave 537.99 eV.", "doubt": "Its energy was slow to settle, probably as electrons drifted into a level that the hole pulls down. So every functional's value may include some or all of that transfer, and a measured line may be split, or lie higher. ", "binding_energy_eV": {"r²SCAN": 538.31, "HSE06": 538.37, "PBEsol": 538.31}, "shifts": [{"from": "the substrate's own line", "eV": {"r²SCAN": 1.96, "HSE06": 2.06, "PBEsol": 1.96}, "initial-state_part_in_r²SCAN_eV": 1.46, "final-state_part_in_r²SCAN_eV": 0.5}, {"from": "free H2O2's O bonded to H and O", "eV": {"r²SCAN": -2.56, "HSE06": -2.52, "PBEsol": -2.66}, "initial-state_part_in_r²SCAN_eV": -0.41, "final-state_part_in_r²SCAN_eV": -2.15}], "in_r²SCAN": {"bader_charge_without_and_with_the_hole_e": [-0.83, -0.42], "species'_gain_of_bader_electrons_with_the_hole": 0.28, "correction_for_the_hole's_images_already_included_eV": 2.71}}, {"line": "O 1s", "atom": "O2", "which_is": "O in HO2, bonded to H and O", "atoms_like_it_with_itself": 1, "bond_lengths_ang": {"H": [0.99], "O": [1.47]}, "hydrogen_bonds": ["accepted from O, 2.07 Å from the H", "donated to N, 1.92 Å from the H"], "height_over_the_clean_face's_outermost_heavy_atom_ang": 0.3, "rerun": "So r²SCAN and HSE06 were run again from r²SCAN's own ground state, which stops sooner, with less of that transfer, and those are the values here. Where a transfer is real, the first value may be the better one. PBEsol's correction for the images takes the new dipole too. At first r²SCAN gave 538.37 eV.", "doubt": "Its energy was slow to settle, probably as electrons drifted into a level that the hole pulls down. So every functional's value may include some or all of that transfer, and a measured line may be split, or lie higher. ", "binding_energy_eV": {"r²SCAN": 538.66, "HSE06": 538.74, "PBEsol": 538.58}, "shifts": [{"from": "the substrate's own line", "eV": {"r²SCAN": 2.3, "HSE06": 2.42, "PBEsol": 2.24}, "initial-state_part_in_r²SCAN_eV": 1.83, "final-state_part_in_r²SCAN_eV": 0.47}, {"from": "free H2O2's O bonded to H and O", "eV": {"r²SCAN": -2.22, "HSE06": -2.16, "PBEsol": -2.39}, "initial-state_part_in_r²SCAN_eV": -0.04, "final-state_part_in_r²SCAN_eV": -2.18}], "in_r²SCAN": {"bader_charge_without_and_with_the_hole_e": [-0.66, -0.4], "species'_gain_of_bader_electrons_with_the_hole": 0.31, "correction_for_the_hole's_images_already_included_eV": 2.72}}, {"line": "Si 2p3/2", "atom": "Si3", "which_is": "surface Si bonded to 2 O and N, and to O of the species", "atoms_like_it_with_itself": 1, "bond_lengths_ang": {"O": [1.63, 1.63], "N": [1.69], "species O": [1.66]}, "height_over_the_clean_face's_outermost_heavy_atom_ang": -1.8, "binding_energy_eV": {"r²SCAN": 107.24, "HSE06": 107.3, "PBEsol": 107.02}, "shifts": [{"from": "the substrate's own line", "eV": {"r²SCAN": 0.58, "HSE06": 0.6, "PBEsol": 0.56}, "initial-state_part_in_r²SCAN_eV": 0.22, "final-state_part_in_r²SCAN_eV": 0.36}], "in_r²SCAN": {"bader_charge_without_and_with_the_hole_e": [3.18, 3.35], "correction_for_the_hole's_images_already_included_eV": 2.53}}], "agreement_of_the_functionals": {"shifts_whose_sign_they_agree_on": 5, "shifts_whose_sign_they_disagree_on": 0, "their_mean_span": "0.14 eV, or 7% of the shifts' mean size"}, "clean_face's_top_atoms'_binding_energies_in_r²SCAN_eV": ["O bonded to H and Si, 1.0 Å deep: 537.09", "O bonded to H and Si, 0.4 Å deep: 537.96", "Si bonded to O and 3 N, 3.4 Å deep: 106.54", "Si bonded to O and 3 N, 2.1 Å deep: 107.15", "Si bonded to 4 N, 2.6 Å deep: 106.60", "Si bonded to 4 N, 3.4 Å deep: 106.84", "Si bonded to 3 O and N, 1.8 Å deep: 107.29", "O bonded to 2 Si, 2.8 Å deep: 536.64"], "structure": {"about": "In Å, with z along the outward normal. The atoms with lines are numbered, and the rest of the species and the slab's nearest atoms follow.", "cell_ang": [[10.922, 0.0, 0.0], [0.068, 10.791, 0.0], [0.0, 0.0, 22.0]], "atoms": ["O1 0.00 0.00 0.00", "O2 -0.63 1.26 0.42", "Si3 -0.25 0.04 -1.64", "H 0.13 1.89 0.35", "O 0.34 -1.38 -2.19", "O 0.57 1.31 -2.23", "N -1.87 0.07 -2.11", "N 1.67 2.83 -0.30", "H -2.63 1.52 -0.08", "H 2.37 2.22 0.10", "H 1.86 3.78 0.00", "Si 1.40 2.70 -1.99", "Si -0.35 -2.17 -3.47", "O -3.55 1.80 -0.17", "Si -2.60 1.05 -3.34", "Si -3.02 -1.20 -2.52", "N -2.03 -2.45 -3.18", "O -1.71 1.05 -4.66", "N -0.01 -1.21 -4.94"]}, "run_times": ["the ground state of a slab in VASP, in PBEsol and then r²SCAN and then HSE06, with its answer to a field (115 atoms): 1,083 s on 16 vCPUs (AMD EPYC).", "a core hole of a slab in VASP, in PBEsol and then r²SCAN and then HSE06, 3 runs (115 atoms): 448 to 964 s each on 16 vCPUs (AMD EPYC, Intel Xeon).", "a core hole of a slab in VASP, in r²SCAN and then HSE06, 2 runs (115 atoms): 550 to 644 s each on 16 vCPUs (AMD EPYC)."]}